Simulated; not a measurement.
{"formula": "Rb3TlPa2Se6", "space_group": "C2/m", "property": "effective masses", "method": {"name": "r²SCAN+rVV10 without spin–orbit coupling or phonons, as the bare bands' conductivity masses, averaged over each edge's carriers at 300 K", "program": "The DFT code and BoltzTraP2 26.3.1"}, "notes": ["A carrier's mass is the harmonic mean over directions.", "The distance to the next band is the least at one k-point, among the states within 0.1 eV of the edge.", "The masses are averaged over magnetic domains.", "The moments are held in their order, which a real crystal may have lost at 300 K. Another order, even of nearly the same energy, can halve or double a heavy mass.", "Values are capped at 50 mₑ. A heavier mass is only rough, and the interpolation's noise can make it far too light.", "In reality an actinide's 5f bands are much changed by spin–orbit coupling and by correlation, which are left out, so the figures for any edge that is made of them are only a rough guide.", "The remaining notes are on the crystal's structure and ground state.", "Few compounds of Pa have been made, so a missing competing phase is likelier than usual.", "A partly filled 5f shell has several states in r²SCAN, and a calculation can end in one that is up to 0.1 eV per atom above the lowest, with another gap and another ranking of the magnetic orders.", "r²SCAN puts the filled 5f levels of protactinium too high and the empty ones too low, so the real gap may be much wider than r²SCAN's.", "With spin–orbit coupling a gap in r²SCAN+rVV10 is usually too narrow, so it needn't be nearer the real one than the gap without.", "r²SCAN+rVV10 can choose the wrong magnetic order, or give one to a crystal that really has none."], "caution": "Some of these results are doubtful; see the notes after them.", "values": {"electron_mass_mₑ": 16, "electron_masses_by_direction_mₑ": {"along b": 7.4, "at 21° from the normal to the ab plane": 23, "along [10−1]": "over 50"}, "electron_density_of_states_mass_mₑ": 8.7, "effective_density_of_conduction_states_at_300_K_per_cm3": 6.5e+20, "distance_to_the_next_conduction_band_of_its_spin_eV": 0.06, "hole_mass_mₑ": "over 50", "hole_masses_by_direction_mₑ": {"along b": "over 50", "at 25° from [101]": "over 50", "at 15° from [10−1]": "over 50"}, "hole_density_of_states_mass_mₑ": 18, "effective_density_of_valence_states_at_300_K_per_cm3": 2e+21, "distance_to_the_next_valence_band_of_its_spin_eV": 0.05}, "structure": {"cell": {"a": 19.959, "b": 4.343, "c": 9.466, "beta": 105.16}, "sites": [["Rb", "2a", 0, 0, 0], ["Rb", "4i", 0.3488, 0, 0.6621], ["Tl", "2c", 0, 0, 0.5], ["Pa", "4i", 0.3321, 0, 0.167], ["Se", "4i", 0.1744, 0, 0.6366], ["Se", "4i", 0.1784, 0, 0.0521], ["Se", "4i", 0.4726, 0, 0.2407]], "relaxed_in": "r²SCAN+rVV10", "starting_structure": "a calculated one from the Alexandria database"}, "ground_state": {"method": "r²SCAN+rVV10", "program": "dft", "energy_above_hull_meV_per_atom": 22, "magnetic_order": "antiferromagnetic"}, "notes_on_the_results": {"notes": ["Electrons: 7.36 mₑ along b, 23.0 at 21° from the normal to the ab plane and 86 along [10−1], with a harmonic mean of 15.7. Their density-of-states mass, with all bands and valleys, is 8.72 mₑ. At the edge's own wavevector, the next band of its spin lies 0.12 eV higher. Among the states within 0.1 eV of the edge, that vertical distance falls to about 0.06 eV.", "Holes: 150 mₑ along b, 570 at 25° from [101] and 9600 at 15° from [10−1], with a harmonic mean of 360. Their density-of-states mass, with all bands and valleys, is 18.3 mₑ. At the edge's own wavevector, the next band of its spin lies 0.07 eV lower. Among the states within 0.1 eV of the edge, that vertical distance falls to about 0.05 eV.", "HSE06 puts a band edge in another valley, so the masses may differ from these.", "The gap of these bands, 0.72 eV, is well under HSE06's, 1.95, so their edges may be other states than the real ones, or have other shapes.", "The magnetic cell is twice as large as the crystal's primitive cell. That folds the bands, so the next band can be the same one, brought from another wavevector.", "The remaining notes are on the crystal's structure and ground state.", "The ground state's moments on protactinium are the spins alone, without the orbital moments that spin–orbit coupling brings. The real moments on protactinium, and their order, may be quite different, or they may vanish.", "The ground state's band edges weren't searched for again with spin–orbit coupling, so its gap with that may be too wide."], "on_the_method": {"known_error": "We have no test on magnets or on bands as narrow as its electrons' and holes', whose masses depend strongly on the functional, and whose real carriers often hop as small polarons."}}, "run_times": {"this_property": ["r²SCAN+rVV10 single point with band energies, 6 runs (24 atoms, 60 k-points, spin-polarised): from 1.7 min (bands at 1 k-point) to 9.5 min (bands at 320 k-points) on 16 vCPUs (Intel Xeon), summing to 28 min.", "BoltzTraP2, band interpolation and Boltzmann transport (24 atoms, 20 bands, 208 irreducible k-points): 5 s on 4 vCPUs (AMD EPYC).", "Together these used 7.4 vCPU-hours."]}}